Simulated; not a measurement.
{"material": "amorphous Zn₅₀Ga₂₃Zr₁₆Al₁₁ oxide", "family": "amorphous oxide semiconductors", "design": {"base": "Zn", "second": "Al", "second_percent": 11, "third": "Ga", "third_percent": 23, "fourth": "Zr", "fourth_percent": 16}, "nominal_atomic_percent": {"Al": 4.72, "Ga": 9.87, "O": 57.08, "Zn": 21.46, "Zr": 6.87}, "method": "One cell of this glass, which learned potentials quenched from the melt and DFT then relaxed. One cell's values scatter about the glass's. Springs kept the hot anions from pairing. So fast a quench leaves more disorder than a real glass has, and the composition may really crystallise or unmix. VASP then calculated the cells in r²SCAN+rVV10 at one k-point, without spin. A cell counts as relaxed if no force is over 0.15 eV/Å. A learned potential proposes how the ions follow a strain or a field, and directions in which it slides are pinned. That can leave one cell's modulus a fifth too high. The moduli are Voigt's averages, an upper bound. Neighbours are counted within 1.32 times the cation's usual distance to its three nearest anions, and their means are over the cations. The mean bond length averages each kind of bond's median. The formation energy is from the elements' crystals and molecules, whose runs had their own cutoff and k-meshes, with no correction. The electrons' responses are plain r²SCAN's. The spectrum is of independent electrons on a finer mesh, with the empty bands raised by HSE06's shift. Tauc's line is fitted where α is 30,000 to 200,000 per cm, and no gap is given where it ends well below the cells' lowest transitions. The index is at 633 nm, from ε∞ in a finite field, with that spectrum's dispersion.", "check_against_measurements": {"summary": "Against measurements on dense films and bulk glasses of oxides and oxynitrides, this method's mean error, and its root-mean-square error in a change, were: density 1% low and 5% (45 cases); Young's modulus 18% low and 21% (29 cases); index 1% high and 3% (34 cases); dielectric constant κ 3% low and 37% (76 cases); Tauc gap 13% low and 23% (31 cases, and 1 with no value). Over amorphous materials of all sorts, they were 1% high and 2% for 50 bond lengths, and 1% high and 13% for 53 coordination numbers. No formation energy or thermal conductivity was compared.", "properties": {"density": {"bar": "met", "least_change_taken_as_resolved": "12%"}, "Young's modulus": {"bar": "missed, with an error in a change of 21% (23% among films), against a bar of 11% and 64% for predicting no change", "least_change_taken_as_resolved": "26%"}, "refractive index": {"bar": "missed, with an error in a change of 4.1% among films, against a bar of 3.5% and 19% for predicting no change", "least_change_taken_as_resolved": "7%"}, "dielectric constant κ": {"bar": "missed, with an error in a change of 37% (45% among films), against a bar of 15% and 90% for predicting no change", "least_change_taken_as_resolved": "57%"}, "mean bond length": {"bar": "missed, with an error in a change of 2.7% among films, against a bar of 2% and 22% for predicting no change", "least_change_taken_as_resolved": "4%"}, "mean coordination number": {"bar": "missed, with an error in a change of 13% (15% among films), against a bar of 10% and 69% for predicting no change", "least_change_taken_as_resolved": "17%"}}}, "atoms_in_the_cell": {"Al": 5, "Ga": 11, "O": 58, "Zn": 22, "Zr": 6}, "density_g_per_cm3": 5.075, "youngs_modulus_gpa": 107.285, "mean_coordination": 4.5, "mean_bond_length_angstrom": 1.955, "formation_energy_ev_per_atom": -2.25, "static_dielectric_constant": 12.846, "refractive_index": 1.929, "bulk_modulus_gpa": 97.975, "shear_modulus_gpa": 40.716, "electronic_dielectric_constant": 3.609, "hse06_gap_between_levels_at_gamma_ev": 3.729, "failures": [], "structure_from_the_learned_potential": {"cubic_cell_side_angstrom": 10.783, "positions_angstrom": {"Al": [[2.326, 9.22, 2.706], [7.61, 7.074, 6.518], [3.634, 9.057, 10.531], [1.144, 5.994, 7.501], [4.123, 5.541, 1.56]], "Ga": [[10.192, 8.399, 6.533], [7.541, 2.603, 4.562], [0.591, 9.757, 0.022], [6.338, 5.748, 3.772], [4.512, 0.41, 3.511], [7.857, 5.371, 8.823], [3.033, 0.568, 5.842], [5.464, 3.895, 10.115], [5.452, 2.848, 2.487], [9.581, 4.845, 5.741], [5.407, 8.889, 5.288]], "O": [[9.602, 9.273, 10.319], [5.245, 10.528, 6.151], [6.461, 3.934, 3.659], [9.08, 6.603, 5.298], [6.302, 8.464, 0.46], [7.175, 0.576, 0.388], [7.268, 3.683, 9.442], [3.614, 9.051, 1.512], [4.022, 4.415, 5.527], [0.93, 9.887, 1.816], [6.297, 1.47, 3.501], [7.65, 6.658, 2.829], [9.126, 1.508, 2.07], [0.511, 4.762, 6.404], [6.8, 2.649, 6.275], [1.201, 4.331, 3.467], [0.69, 0.449, 9.71], [0.499, 6.389, 9.085], [1.011, 7.526, 6.554], [7.67, 0.509, 8.069], [1.345, 1.185, 6.349], [0.223, 1.285, 3.841], [8.932, 7.638, 7.637], [4.153, 2.571, 10.338], [8.294, 0.747, 4.924], [6.545, 6.498, 8.052], [7.188, 8.65, 5.773], [10.102, 9.248, 4.845], [6.362, 3.145, 0.934], [3.897, 3.913, 2.313], [9.169, 3.601, 4.426], [1.903, 8.743, 10.089], [1.047, 2.532, 1.177], [2.883, 6.109, 7.657], [4.208, 7.671, 5.955], [6.409, 6.067, 5.581], [10.348, 10.09, 7.343], [5.207, 5.507, 0.168], [3.772, 1.834, 4.597], [8.646, 4.595, 7.357], [4.893, 6.485, 2.851], [9.294, 3.969, 1.396], [8.65, 9.469, 2.458], [10.275, 6.788, 2.21], [4.86, 4.196, 8.297], [9.322, 2.04, 9.636], [9.76, 2.122, 6.8], [1.447, 3.363, 8.794], [4.101, 7.704, 9.495], [2.82, 9.863, 7.141], [1.863, 7.721, 3.476], [2.519, 5.998, 1.061], [4.296, 1.262, 1.882], [8.358, 6.332, 10.276], [3.843, 1.646, 7.309], [5.652, 9.603, 3.552], [4.309, 10.488, 9.811], [2.988, 10.161, 4.121]], "Zn": [[7.853, 9.521, 0.526], [2.911, 3.723, 4.11], [2.043, 6.707, 10.175], [5.913, 7.104, 9.973], [9.361, 10.781, 8.974], [0.764, 2.944, 7.083], [10.209, 10.773, 2.553], [7.243, 10.587, 6.356], [7.442, 10.735, 3.221], [0.488, 2.379, 10.108], [8.736, 5.794, 1.313], [1.292, 6.091, 2.56], [5.277, 0.871, 0.178], [4.614, 10.765, 8.001], [3.22, 8.108, 7.827], [4.904, 2.715, 6.085], [2.396, 7.851, 5.239], [2.922, 2.525, 1.098], [1.38, 10.686, 8.048], [9.729, 7.473, 9.448], [5.383, 8.242, 2.099], [3.272, 2.942, 8.624]], "Zr": [[9.216, 7.759, 3.512], [10.578, 3.048, 2.729], [10.272, 0.542, 5.541], [4.724, 5.632, 6.9], [8.184, 2.37, 0.522], [8.112, 2.49, 7.847]]}}, "structure_relaxed_by_dft": {"cubic_cell_side_angstrom": 10.768, "positions_angstrom": {"Al": [[2.321, 9.194, 2.707], [7.603, 7.071, 6.517], [3.625, 9.032, 10.512], [1.14, 5.968, 7.506], [4.11, 5.531, 1.565]], "Ga": [[10.178, 8.385, 6.535], [7.537, 2.593, 4.548], [0.606, 9.76, 0.013], [6.325, 5.744, 3.77], [4.513, 0.4, 3.497], [7.855, 5.376, 8.812], [3.034, 0.554, 5.824], [5.453, 3.883, 10.107], [5.435, 2.838, 2.486], [9.573, 4.846, 5.725], [5.402, 8.864, 5.275]], "O": [[9.597, 9.276, 10.303], [5.229, 10.517, 6.124], [6.459, 3.928, 3.651], [9.075, 6.612, 5.293], [6.296, 8.455, 0.455], [7.165, 0.57, 0.401], [7.274, 3.68, 9.438], [3.601, 9.023, 1.505], [4.027, 4.409, 5.526], [0.94, 9.878, 1.814], [6.278, 1.454, 3.499], [7.64, 6.665, 2.836], [9.081, 1.512, 2.104], [0.523, 4.757, 6.38], [6.792, 2.644, 6.265], [1.189, 4.331, 3.479], [0.72, 0.478, 9.703], [0.494, 6.36, 9.09], [1.016, 7.511, 6.573], [7.625, 0.519, 8.069], [1.343, 1.185, 6.335], [0.233, 1.284, 3.831], [8.919, 7.616, 7.644], [4.131, 2.555, 10.316], [8.288, 0.744, 4.911], [6.529, 6.497, 8.039], [7.183, 8.647, 5.783], [10.092, 9.239, 4.842], [6.347, 3.133, 0.93], [3.882, 3.906, 2.312], [9.163, 3.6, 4.409], [1.902, 8.728, 10.048], [1.031, 2.536, 1.174], [2.88, 6.087, 7.671], [4.199, 7.653, 5.965], [6.406, 6.065, 5.579], [10.329, 10.088, 7.342], [5.207, 5.497, 0.188], [3.756, 1.837, 4.573], [8.633, 4.59, 7.338], [4.865, 6.478, 2.862], [9.27, 3.963, 1.394], [8.65, 9.45, 2.446], [10.264, 6.783, 2.174], [4.87, 4.183, 8.288], [9.31, 2.027, 9.623], [9.737, 2.12, 6.789], [1.445, 3.406, 8.768], [4.08, 7.658, 9.499], [2.806, 9.84, 7.122], [1.828, 7.711, 3.49], [2.517, 5.992, 1.052], [4.284, 1.252, 1.867], [8.325, 6.347, 10.273], [3.839, 1.643, 7.293], [5.66, 9.578, 3.536], [4.324, 10.444, 9.782], [2.994, 10.124, 4.121]], "Zn": [[7.851, 9.501, 0.525], [2.901, 3.722, 4.115], [2.092, 6.674, 10.121], [5.919, 7.089, 9.96], [9.334, 0.005, 8.955], [0.766, 2.938, 7.061], [10.202, 0.001, 2.535], [7.229, 10.581, 6.346], [7.446, 10.725, 3.198], [0.485, 2.412, 10.082], [8.706, 5.787, 1.316], [1.287, 6.083, 2.546], [5.265, 0.857, 0.17], [4.609, 10.749, 7.979], [3.188, 8.096, 7.831], [4.899, 2.7, 6.051], [2.391, 7.843, 5.249], [2.905, 2.51, 1.099], [1.383, 10.69, 8.037], [9.73, 7.469, 9.459], [5.382, 8.223, 2.094], [3.265, 2.954, 8.595]], "Zr": [[9.227, 7.755, 3.495], [10.56, 3.054, 2.734], [10.263, 0.54, 5.53], [4.725, 5.631, 6.899], [8.169, 2.37, 0.524], [8.093, 2.497, 7.841]]}}, "run_times": ["melt and quench on the learned potential PET-MAD-S 1.6 (with VASP's single points, to correct its pressure), 6 runs (98 to 102 atoms): 2,229 to 4,253 s each on 16 vCPUs (AMD EPYC, Intel Xeon).", "r²SCAN+rVV10 relaxation in VASP, 6 runs (98 to 102 atoms): 462 to 1,704 s each on 16 vCPUs (AMD EPYC, Intel Xeon).", "r²SCAN response to a field in VASP, 4 runs (98 to 102 atoms): 1,896 to 3,205 s each on 16 vCPUs (AMD EPYC).", "r²SCAN+rVV10 force constants in VASP, 4 runs (98 to 102 atoms): 1,311 to 3,111 s each on 16 vCPUs (AMD EPYC).", "r²SCAN+rVV10 elastic constants in VASP, 6 runs (98 to 102 atoms): 2,142 to 3,179 s each on 16 vCPUs (AMD EPYC).", "HSE06 levels in VASP, 4 runs (98 to 102 atoms): 279 to 417 s each on 16 vCPUs (AMD EPYC, Intel Xeon).", "r²SCAN optical spectrum in VASP, 4 runs (98 to 102 atoms): 1,220 to 2,625 s each on 16 vCPUs (AMD EPYC, Intel Xeon)."]}